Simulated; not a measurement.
{"formula": "PtIn6Ge2O9", "space_group": "Fm-3m", "property": "large polarons", "method": {"name": "r²SCAN, by Fröhlich's model and Feynman's solution of it, from the band masses, the Born charges and the vibrations at Γ", "program": "dft", "known_error": "In our tests on six simple semiconductors and halides, the electrons' coupling lay within 20% of the value that follows from measurements in five (listed by Devreese, arXiv:cond-mat/0004497) and was half of it in CuCl (whose measured phonon we took from memory), and holes, edges of d or f bands and compounds of Pb, Bi or Po weren't tested."}, "notes": ["Spin–orbit coupling is left out. Where an edge is made of the levels of Pt or In, other than s levels, it can change that carrier's mass severalfold, and the other values change with the mass.", "Masses are in electron masses, at the polar phonons' energy from each band edge, and α is the Fröhlich coupling. The model leaves out short-range forces, which can trap a carrier whatever its α.", "Here k is in the reciprocal vectors of the cell that is given.", "The remaining notes are on the crystal's structure and ground state.", "The gap of an oxide of Zn, Cd, In or tetravalent Sn in r²SCAN is often half the real one."], "structure": {"cell": {"a": 10.1}, "sites": [["Pt", "4a", 0, 0, 0], ["In", "24e", 0.2615, 0, 0], ["Ge", "8c", 0.25, 0.25, 0.25], ["O", "4b", 0.5, 0.5, 0.5], ["O", "32f", 0.3504, 0.3504, 0.3504]], "relaxed_in": "r²SCAN", "starting_structure": "a measured one from the Crystallography Open Database"}, "values": {"electron_frohlich_coupling": 0.686, "electron_polaron_binding_meV": 37, "electron_polaron_mass_m_e": null, "hole_frohlich_coupling": null, "hole_polaron_binding_meV": null, "hole_polaron_mass_m_e": null, "mean_longitudinal_polar_phonon_meV": 53}, "ground_state": {"method": "r²SCAN", "program": "dft", "energy_above_hull_meV_per_atom": 0, "magnetic_order": "none"}, "notes_on_the_results": {"notes": ["ε∞ is 6.35 and ε₀ is 18.4, and 1/ε∞ − 1/ε₀, as a mean over directions, is 0.103. The longitudinal polar modes that screen most lie between 30 and 61 meV.", "Electrons, at Γ: the conductivity mass is 0.17, and α uses ⟨√m⟩² = 0.17. Summed over the polar modes, α is 0.69, and with a mean phonon of 53 meV the length √(ħ/2mω) is 20.9 Å. The polaron is bound by 36.5 meV, and its mass is 0.19. Another valley at X, 0.05 eV further from the gap, is left out. By another interpolation of the bands, summed over the whole zone with any other valleys, the conductivity mass is about 0.22 instead, so the polaron's mass counts as no value.", "Holes, at a point near k = (0.56, 0.56, 0.02): the conductivity mass is 3.0, and α uses ⟨√m⟩² = 3.9. Summed over the polar modes, α is 3.35, and with a mean phonon of 53 meV the length √(ħ/2mω) is 4.3 Å. The polaron is bound by 185 meV, and its mass is 11. With the band's anisotropy, the coupling adds to the polaron's mass, to first order, as α = 4.99 would in a round band. By direction and band, the masses run from about 0.92 to 35 or more, so one mass stands for them only roughly. So heavy a carrier, with so short a length, may really be a small polaron, which this model doesn't describe. The band is no ellipsoid, and by a rough estimate its warping could change the polaron's mass by over a fifth. None of these numbers for the holes counts as a value, since in some directions their band turns back short of the energy at which its mass is fitted, so that the fitted masses jump from one direction to the next.", "Each band within 0.12 eV of an edge is calculated out to 0.4 Å⁻¹ from it, and interpolated smoothly between the calculated directions. The conductivity mass is from the carriers' mean squared speed in those bands, by Boltzmann's weights. Their kT is set to two fifths of the phonons' energy, so that a parabolic band's current would be carried at that energy.", "For the coupling and the range of masses, a band is taken as a parabola in each direction, which understates α and the polaron's mass where it flattens further out. Where it doesn't reach the phonons' energy, the parabola is fitted where it comes nearest to that, and is rough. In the coupling, a split-off band counts by its Boltzmann factor at 300 K, or is left out if it's over 0.04 eV away and flat in some direction. A polaron's mass is the conductivity mass times the factor that Feynman's whole solution gives for the ellipsoid that best fits its band."]}, "run_times": {"this_property": ["r²SCAN DFPT Γ-point phonons, permittivity and Born charges with their ground state (18 atoms, 4×4×4 k-mesh, 8×8×8 k-mesh for the field's response in a reduced basis): 3.5 min on 16 vCPUs (AMD EPYC).", "r²SCAN single point with band energies, 2 runs (18 atoms, 4×4×4 k-mesh): 8 s (bands at 49 k-points) and 17 s (bands at 204 k-points) on 16 vCPUs.", "r²SCAN single point with band energies, 3 runs (18 atoms, 4×4×4 k-mesh): from 5 s (bands at 3 k-points) to 5 s (bands at 1 k-point) on 4 vCPUs (AMD EPYC), summing to 15 s.", "Together these used 64 vCPU-minutes."]}}